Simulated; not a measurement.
{"material": "La on GaP(110)", "family": "semiconductors under one contact", "design": {"semiconductor": "GaP", "face": "(110)", "contact": "La"}, "name": "La on GaP(110)", "semiconductor": "GaP", "semiconductor_face": "(110)", "contact": "La", "contact_structure": "fcc", "contact_space_group": "Fm-3m", "spin": "none, so any magnetic order is left out", "terminating_element": null, "segregated_element": null, "method": "Periodic cells of alternating semiconductor and contact, each with two interfaces and its own orientation of the contact, which takes the strain. The learned potential PET-MAD chose each cell's endings and arrangement. Our DFT code then relaxed all but the semiconductor's middle in r²SCAN (PAW, 480 eV). A barrier joins r²SCAN's Fermi level to the bulk's HSE06 band edges through the electrostatic potential in that middle, with spin–orbit coupling in the valence edge. It and the interface energy are means of the cell's two interfaces. The interface energy is against the bulk semiconductor and the strained contact, whose strain energy is the learned potential's, at the chemical potentials given, which are in the middle of any range that is left free, and against the pure element for any added atoms. That with no reservoir has each cell at the potentials that favour it least, of those that the two crystals allow. A relaxation has settled once its forces are under 0.12 eV/Å and the next step promises under 0.03 eV, or once they are under 0.35 eV/Å and two steps have gained under 0.03 eV.", "check_against_measurements": {"summary": "The calculated electron barriers were compared with 84 published values, for cleanly laid metals and a few silicides on 16 semiconductors, and their difference between two semiconductors under one contact was 0.42 eV off (root mean square), or 0.38 eV without two partly finished cases. Diamond, SiC, GaN and ZnO were then set aside, as their barriers had been 0.6 to 1.2 eV off in separate checks of changing the contact, and on the other eleven it was 0.30 eV off, against 0.58 eV for predicting none, with barriers that were 0.16 eV too low on average, and nearly 0.4 eV on ZnS, ZnTe and CdTe. The difference between two contacts on one III–V crystal was worse than predicting none, and so was that between two nitrides or other such compounds on Si or Ge. On Ge, counting a later comparison, six of the seven contacts that were calculated under 0.35 eV measure 0.49 to 0.60. The ordered alloys, InAs, GaSb, AlSb, AlP, BP, BAs, BeTe, CdSe, the polar faces of CdS, compound contacts on any of these but Si and Ge, hole barriers, interface energies and the effect of changing the face are unchecked.", "properties": {"electron barrier": {"bar": "missed, with an error in a change of 0.42 eV, against a bar of 0.40 and 1.50 for predicting no change, once two partly finished cases are counted", "least_change_taken_as_resolved": "0.45 eV"}}, "failed": {"a barrier's change between two contacts on one III–V crystal": "an error in a change of 0.22 eV, against a bar of 0.40 and 0.17 for predicting no change", "a barrier's change between two nitrides or other such compounds on Si or Ge": "an error in a change of 0.36 eV, against a bar of 0.40 and 0.26 for predicting no change"}}, "notes": ["every interface is clean and at 0 K; the search lets the outer 3 to 4 Å of each crystal mix, which for a reactive metal can take up most or all of the contact, as that may be only 11 Å thick", "the search is short and can miss the lowest arrangement, and the barriers have no image lowering or band bending", "the k-mesh is shifted to leave out the zone's centre, so states at a band's very edge aren't sampled; a negative barrier means that the Fermi level lies in the band, and its size is rough", "VASP supplied the band edges' small steps from the k-mesh to the true extrema, and the spin–orbit shift"], "caution": "Some of these results are doubtful; see the notes after them.", "electron_barrier_eV": 0.99, "hole_barrier_eV": 1.25, "hse06_band_gap_eV": 2.23, "interface_energy_J_per_m2": -3.41, "interface_energy_with_no_reservoir_J_per_m2": -3.2, "values_are": "means over the cells", "cells_without_a_result": 0, "barrier_standard_error_eV": 0.11, "barrier_standard_error_is": "from these cells' scatter", "chemical_potentials_against_the_elements_eV": {"Ga": -0.53, "P": -0.53, "La": 0.0}, "cells": [{"contact_face": "(100)", "contact_strains_percent": [3.1, -2.8], "area_angstrom2": 84.0, "formula": "Ga47La38P51", "electron_barrier_eV": 0.79, "hole_barrier_eV": 1.44, "interface_energy_J_per_m2": -3.52, "rough_electron_barriers_at_the_semiconductors_upper_and_lower_faces_from_the_field_in_its_middle_eV": [1.07, 0.51], "depth_of_the_deepest_atom_whose_bonding_differs_from_the_bulks_angstrom": 3.9, "k_mesh": [4, 4, 1], "largest_force_eV_per_angstrom": 0.068, "relaxation_settled": true, "thickest_mixed_layer_angstrom": 8.3, "contact_atoms": 38, "contact_atoms_over_3.6_angstrom_from_the_semiconductors": 0, "structure_from_the_learned_potential": {"lattice_angstrom": [[7.707, 0.0, 0.0], [0.0, 10.9, 0.0], [-1.73, -4.141, 39.081]], "species": ["Ga", "La", "P", "P", "La", "La", "La", "La", "La", "P", "P", "Ga", "P", "La", "La", "Ga", "La", "La", "La", "La", "P", "P", "P", "Ga", "Ga", "Ga", "La", "Ga", "Ga", "Ga", "P", "Ga", "P", "P", "P", "Ga", "P", "Ga", "P", "Ga", "P", "Ga", "P", "Ga", "P", "Ga", "P", "Ga", "P", "Ga", "P", "Ga", "P", "Ga", "P", "Ga", "P", "Ga", "P", "Ga", "P", "Ga", "P", "Ga", "P", "Ga", "P", "Ga", "P", "Ga", "P", "Ga", "P", "Ga", "P", "Ga", "P", "Ga", "P", "Ga", "P", "Ga", "P", "Ga", "P", "Ga", "P", "Ga", "P", "Ga", "P", "P", "P", "Ga", "P", "Ga", "Ga", "Ga", "P", "La", "Ga", "Ga", "La", "La", "P", "La", "Ga", "La", "P", "La", "P", "La", "P", "Ga", "La", "La", "Ga", "P", "La", "La", "La", "La", "P", "P", "La", "La", "La", "La", "La", "La", "La", "La", "La", "La", "La", "La"], "cartesian_positions_angstrom": [[2.665, 0.81, -16.943], [2.043, 8.712, -15.254], [3.949, 6.537, -15.625], [0.164, 6.479, -15.757], [2.224, 4.291, -15.344], [5.991, 4.4, -15.225], [5.984, 8.506, -15.104], [5.444, 0.73, -14.76], [1.539, 0.996, -14.101], [0.216, 3.451, -13.379], [4.084, 2.92, -13.447], [3.784, 9.696, -13.132], [7.707, 9.642, -13.067], [0.181, 6.507, -12.589], [4.023, 6.528, -12.517], [3.975, 0.966, -11.864], [6.221, 2.92, -11.178], [2.251, 3.616, -11.319], [5.733, 9.524, -10.915], [1.797, 9.805, -10.691], [2.096, 6.755, -10.002], [5.952, 6.781, -9.866], [1.199, 1.687, -9.582], [0.123, 5.322, -9.725], [4.151, 5.271, -9.698], [6.912, 0.646, -9.131], [3.91, 1.248, -8.607], [1.958, 8.003, -7.874], [6.074, 2.872, -7.719], [5.851, 8.054, -7.816], [3.888, 4.133, -7.645], [1.731, 2.956, -7.575], [0.013, 9.514, -7.894], [3.882, 9.38, -7.932], [7.72, 4.436, -7.546], [0.013, -0.076, -5.84], [5.749, 6.869, -5.791], [-0.01, 5.622, -5.594], [5.805, 1.354, -5.836], [3.892, -0.138, -5.822], [1.936, 6.871, -5.804], [3.845, 5.486, -5.716], [1.95, 1.321, -5.835], [1.927, 2.725, -3.854], [0.0, 9.538, -3.854], [1.927, 8.175, -3.854], [0.0, 4.088, -3.854], [5.781, 2.725, -3.854], [3.854, 9.538, -3.854], [5.781, 8.175, -3.854], [3.854, 4.088, -3.854], [3.854, 5.45, -1.927], [1.927, 1.362, -1.927], [3.854, 0.0, -1.927], [1.927, 6.812, -1.927], [0.0, 5.45, -1.927], [5.781, 1.362, -1.927], [0.0, 0.0, -1.927], [5.781, 6.812, -1.927], [5.781, 8.175, 0.0], [3.854, 4.088, 0.0], [5.781, 2.725, 0.0], [3.854, 9.538, 0.0], [1.927, 8.175, 0.0], [0.0, 4.088, 0.0], [1.927, 2.725, 0.0], [0.0, 9.538, 0.0], [0.0, 0.0, 1.927], [5.781, 6.812, 1.927], [0.0, 5.45, 1.927], [5.781, 1.362, 1.927], [3.854, 0.0, 1.927], [1.927, 6.812, 1.927], [3.854, 5.45, 1.927], [1.927, 1.362, 1.927], [1.927, 2.725, 3.854], [0.0, 9.538, 3.854], [1.927, 8.175, 3.854], [0.0, 4.088, 3.854], [5.781, 2.725, 3.854], [3.854, 9.538, 3.854], [5.781, 8.175, 3.854], [3.854, 4.088, 3.854], [3.873, 5.413, 5.799], [1.882, 1.337, 5.674], [3.88, 0.15, 5.591], [1.935, 6.838, 5.938], [-0.026, 5.376, 5.833], [5.819, 1.384, 5.766], [-0.026, -0.066, 5.835], [5.774, 6.814, 5.826], [7.723, 9.642, 7.911], [3.922, 4.006, 7.692], [2.147, 8.569, 7.975], [7.577, 3.781, 7.819], [2.051, 2.553, 7.625], [5.683, 8.049, 7.845], [5.624, 2.225, 7.99], [3.954, 9.931, 7.581], [1.756, 5.717, 8.698], [3.133, 0.782, 9.074], [3.849, 7.57, 9.892], [5.723, 10.121, 10.005], [5.575, 4.899, 10.026], [7.513, 7.202, 10.623], [0.514, 2.148, 10.402], [3.255, 0.953, 11.55], [1.681, 9.242, 11.533], [3.178, 3.336, 11.634], [1.733, 5.687, 12.261], [7.167, 0.241, 12.426], [5.62, 7.304, 12.817], [7.083, 4.118, 12.561], [4.744, 10.35, 12.968], [5.187, 2.375, 13.823], [1.386, 2.09, 13.999], [1.361, 7.646, 14.531], [5.431, 7.531, 15.762], [7.016, 9.913, 15.135], [3.352, 9.728, 15.59], [7.187, 5.243, 15.386], [3.256, 5.455, 15.874], [3.316, 2.153, 16.199], [7.15, 2.097, 16.154], [0.325, 7.577, 17.906], [1.285, 3.623, 18.0], [1.334, 0.472, 17.901], [4.352, 7.714, 18.423], [5.235, 3.77, 17.95], [5.258, 0.646, 18.006], [6.376, 5.718, 20.9], [7.832, 2.197, 20.966], [6.499, 9.433, 20.814], [2.56, 5.597, 20.387], [3.897, 2.151, 21.02], [2.606, 9.554, 20.35]]}, "structure_relaxed_in_r2scan": {"lattice_angstrom": [[7.707, 0.0, 0.0], [0.0, 10.9, 0.0], [-1.806, -4.396, 39.253]], "species": ["Ga", "La", "P", "P", "La", "La", "La", "La", "La", "P", "P", "Ga", "P", "La", "La", "Ga", "La", "La", "La", "La", "P", "P", "P", "Ga", "Ga", "Ga", "La", "Ga", "Ga", "Ga", "P", "Ga", "P", "P", "P", "Ga", "P", "Ga", "P", "Ga", "P", "Ga", "P", "Ga", "P", "Ga", "P", "Ga", "P", "Ga", "P", "Ga", "P", "Ga", "P", "Ga", "P", "Ga", "P", "Ga", "P", "Ga", "P", "Ga", "P", "Ga", "P", "Ga", "P", "Ga", "P", "Ga", "P", "Ga", "P", "Ga", "P", "Ga", "P", "Ga", "P", "Ga", "P", "Ga", "P", "Ga", "P", "Ga", "P", "Ga", "P", "P", "P", "Ga", "P", "Ga", "Ga", "Ga", "P", "La", "Ga", "Ga", "La", "La", "P", "La", "Ga", "La", "P", "La", "P", "La", "P", "Ga", "La", "La", "Ga", "P", "La", "La", "La", "La", "P", "P", "La", "La", "La", "La", "La", "La", "La", "La", "La", "La", "La", "La"], "cartesian_positions_angstrom": [[2.735, 1.134, -17.07], [1.997, 8.606, -15.318], [3.9, 6.474, -15.71], [0.111, 6.409, -15.746], [2.116, 4.263, -15.399], [5.899, 4.356, -15.299], [5.935, 8.497, -15.197], [5.643, 0.834, -14.691], [1.697, 0.93, -14.209], [0.136, 3.258, -13.465], [4.048, 2.958, -13.453], [3.829, 9.658, -13.189], [7.724, 9.616, -13.174], [0.104, 6.465, -12.685], [3.975, 6.5, -12.607], [4.005, 0.932, -11.924], [6.186, 2.933, -11.188], [2.186, 3.642, -11.386], [5.799, 9.535, -10.954], [1.751, 9.75, -10.784], [2.078, 6.783, -10.01], [5.901, 6.823, -9.838], [1.179, 1.671, -9.625], [0.079, 5.38, -9.763], [4.139, 5.265, -9.731], [6.912, 0.679, -9.05], [3.893, 1.203, -8.795], [1.958, 8.013, -7.88], [5.993, 2.865, -7.695], [5.838, 8.074, -7.788], [3.856, 4.12, -7.673], [1.722, 2.927, -7.605], [0.005, 9.522, -7.867], [3.88, 9.408, -7.889], [7.697, 4.399, -7.606], [0.017, -0.065, -5.845], [5.748, 6.842, -5.78], [-0.006, 5.586, -5.644], [5.795, 1.348, -5.814], [3.872, -0.117, -5.835], [1.938, 6.861, -5.8], [3.833, 5.461, -5.75], [1.942, 1.344, -5.828], [1.927, 2.725, -3.854], [0.0, 9.538, -3.854], [1.927, 8.175, -3.854], [0.0, 4.088, -3.854], [5.781, 2.725, -3.854], [3.854, 9.538, -3.854], [5.781, 8.175, -3.854], [3.854, 4.088, -3.854], [3.854, 5.45, -1.927], [1.927, 1.362, -1.927], [3.854, 0.0, -1.927], [1.927, 6.812, -1.927], [0.0, 5.45, -1.927], [5.781, 1.362, -1.927], [0.0, 0.0, -1.927], [5.781, 6.812, -1.927], [5.781, 8.175, 0.0], [3.854, 4.088, 0.0], [5.781, 2.725, 0.0], [3.854, 9.538, 0.0], [1.927, 8.175, 0.0], [0.0, 4.088, 0.0], [1.927, 2.725, 0.0], [0.0, 9.538, 0.0], [0.0, 0.0, 1.927], [5.781, 6.812, 1.927], [0.0, 5.45, 1.927], [5.781, 1.362, 1.927], [3.854, 0.0, 1.927], [1.927, 6.812, 1.927], [3.854, 5.45, 1.927], [1.927, 1.362, 1.927], [1.927, 2.725, 3.854], [0.0, 9.538, 3.854], [1.927, 8.175, 3.854], [0.0, 4.088, 3.854], [5.781, 2.725, 3.854], [3.854, 9.538, 3.854], [5.781, 8.175, 3.854], [3.854, 4.088, 3.854], [3.87, 5.429, 5.801], [1.878, 1.332, 5.674], [3.879, 0.136, 5.621], [1.936, 6.851, 5.934], [-0.013, 5.381, 5.845], [5.819, 1.389, 5.753], [-0.037, -0.068, 5.838], [5.784, 6.814, 5.826], [7.693, 9.635, 7.875], [3.925, 4.037, 7.707], [2.126, 8.605, 7.99], [7.611, 3.817, 7.83], [2.048, 2.56, 7.633], [5.658, 8.031, 7.87], [5.641, 2.264, 7.967], [3.945, 9.976, 7.647], [1.788, 5.758, 8.75], [3.29, 0.917, 9.102], [3.928, 7.646, 9.921], [5.799, 10.177, 10.039], [5.613, 4.912, 10.082], [7.479, 7.24, 10.566], [0.536, 2.23, 10.511], [3.297, 1.007, 11.587], [1.66, 9.279, 11.652], [3.226, 3.38, 11.75], [1.744, 5.76, 12.235], [7.181, 0.323, 12.501], [5.636, 7.374, 12.86], [7.141, 4.156, 12.591], [4.829, 10.421, 12.979], [5.258, 2.413, 13.874], [1.42, 2.137, 14.031], [1.354, 7.721, 14.525], [5.435, 7.532, 15.83], [7.023, 9.969, 15.259], [3.407, 9.783, 15.566], [7.238, 5.244, 15.405], [3.29, 5.434, 15.672], [3.368, 2.194, 16.266], [7.19, 2.157, 16.274], [0.488, 7.594, 17.906], [1.364, 3.755, 18.053], [1.395, 0.496, 17.994], [4.38, 7.715, 18.51], [5.236, 3.846, 17.975], [5.28, 0.61, 18.065], [6.444, 5.834, 20.879], [7.683, 2.133, 21.078], [6.487, 9.656, 20.568], [2.565, 5.579, 20.64], [3.842, 2.14, 21.096], [2.505, 9.651, 20.514]]}}, {"contact_face": "(110)", "contact_strains_percent": [3.1, 3.1], "area_angstrom2": 63.0, "formula": "Ga38La24P43", "electron_barrier_eV": 1.18, "hole_barrier_eV": 1.05, "interface_energy_J_per_m2": -3.44, "rough_electron_barriers_at_the_semiconductors_upper_and_lower_faces_from_the_field_in_its_middle_eV": [1.27, 1.09], "k_mesh": [4, 4, 1], "largest_force_eV_per_angstrom": 0.105, "relaxation_settled": true, "thickest_mixed_layer_angstrom": 8.0, "contact_atoms": 24, "contact_atoms_over_3.6_angstrom_from_the_semiconductors": 0, "structure_from_the_learned_potential": {"lattice_angstrom": [[3.854, 5.45, 0.0], [-7.707, 5.45, 0.0], [4.319, 2.528, 39.506]], "species": ["P", "P", "La", "Ga", "P", "P", "La", "La", "P", "La", "La", "P", "Ga", "P", "Ga", "Ga", "Ga", "Ga", "Ga", "P", "P", "P", "Ga", "P", "Ga", "P", "Ga", "P", "Ga", "P", "Ga", "P", "Ga", "P", "Ga", "P", "Ga", "P", "Ga", "P", "Ga", "P", "Ga", "P", "Ga", "P", "Ga", "P", "Ga", "P", "Ga", "P", "Ga", "P", "Ga", "P", "Ga", "P", "Ga", "P", "Ga", "P", "Ga", "P", "P", "P", "P", "Ga", "Ga", "Ga", "Ga", "Ga", "Ga", "P", "P", "Ga", "La", "Ga", "P", "La", "Ga", "La", "P", "P", "La", "Ga", "P", "La", "La", "P", "La", "P", "P", "La", "La", "La", "La", "La", "La", "La", "La", "La", "La", "La", "La"], "cartesian_positions_angstrom": [[-2.976, 6.926, -15.684], [-2.043, 2.958, -15.546], [2.589, 6.089, -14.016], [-4.056, 8.562, -13.738], [-6.01, 5.82, -13.434], [-0.208, 6.093, -13.142], [-3.011, 5.901, -12.604], [0.847, 3.124, -12.032], [2.435, 5.534, -11.16], [0.548, 7.527, -10.566], [-2.818, 9.664, -10.953], [-2.184, 6.84, -9.74], [-0.944, 4.65, -9.924], [-5.917, 6.955, -9.691], [-4.014, 5.267, -9.684], [-0.502, 0.844, -9.126], [-1.706, 2.583, -7.648], [-1.977, 8.17, -7.728], [-5.786, 8.26, -7.723], [-3.779, 3.928, -7.72], [-3.875, 9.663, -7.797], [-0.0, 4.206, -7.733], [-3.862, 5.405, -5.805], [-1.974, 6.8, -5.802], [-7.668, 5.443, -5.764], [-5.757, 6.831, -5.817], [-0.019, 5.479, -5.782], [-1.905, 1.322, -5.696], [-1.927, 8.175, -3.854], [-3.854, 4.088, -3.854], [-5.781, 8.175, -3.854], [-3.854, 9.538, -3.854], [-1.927, 2.725, -3.854], [0.0, 4.088, -3.854], [-3.854, 5.45, -1.927], [-1.927, 6.812, -1.927], [-7.708, 5.45, -1.927], [-5.781, 6.812, -1.927], [0.0, 5.45, -1.927], [-1.927, 1.362, -1.927], [-1.927, 8.175, 0.0], [-3.854, 4.088, 0.0], [-5.781, 8.175, 0.0], [-3.854, 9.538, 0.0], [-1.927, 2.725, 0.0], [0.0, 4.088, 0.0], [-3.854, 5.45, 1.927], [-1.927, 6.812, 1.927], [-7.708, 5.45, 1.927], [-5.781, 6.812, 1.927], [0.0, 5.45, 1.927], [-1.927, 1.362, 1.927], [-1.927, 8.175, 3.854], [-3.854, 4.088, 3.854], [-5.781, 8.175, 3.854], [-3.854, 9.538, 3.854], [-1.927, 2.725, 3.854], [0.0, 4.088, 3.854], [-3.841, 5.494, 5.76], [-1.924, 6.859, 5.802], [-7.746, 5.398, 5.8], [-5.826, 6.769, 5.745], [-0.006, 5.46, 5.769], [-1.931, 1.359, 5.812], [-3.837, 4.171, 7.7], [-3.881, 9.448, 7.72], [-0.03, 4.128, 7.753], [-1.954, 2.751, 7.737], [-5.827, 8.111, 7.64], [-1.83, 8.178, 7.79], [-0.662, 6.451, 9.278], [-4.063, 10.94, 9.56], [-4.14, 5.046, 9.887], [-5.937, 6.774, 9.625], [1.764, 6.991, 9.811], [-1.922, 8.469, 10.835], [0.708, 3.976, 10.612], [-2.012, 5.76, 11.357], [-4.051, 9.465, 11.429], [-5.769, 5.942, 12.407], [-2.106, 7.711, 13.34], [1.031, 8.117, 12.558], [-3.183, 5.431, 13.528], [0.197, 2.818, 13.369], [-5.177, 9.867, 14.056], [-4.228, 5.974, 15.574], [1.403, 6.888, 15.54], [-1.735, 8.728, 16.303], [-1.009, 5.186, 15.25], [-4.612, 8.312, 16.328], [-7.209, 7.02, 16.115], [-2.989, 10.501, 18.495], [-1.009, 6.348, 18.376], [-4.061, 6.559, 18.577], [-6.007, 10.36, 18.0], [1.635, 8.739, 18.076], [-7.203, 7.162, 20.407], [-1.597, 4.871, 20.995], [-1.346, 8.793, 20.125], [0.862, 7.081, 21.696], [-3.576, 6.671, 22.588], [-4.7, 9.695, 21.431], [-1.569, 9.836, 23.598], [-7.628, 7.817, 23.63], [-0.476, 5.793, 24.993]]}, "structure_relaxed_in_r2scan": {"lattice_angstrom": [[3.854, 5.45, 0.0], [-7.707, 5.45, 0.0], [4.793, 3.122, 39.906]], "species": ["P", "P", "La", "Ga", "P", "P", "La", "La", "P", "La", "La", "P", "Ga", "P", "Ga", "Ga", "Ga", "Ga", "Ga", "P", "P", "P", "Ga", "P", "Ga", "P", "Ga", "P", "Ga", "P", "Ga", "P", "Ga", "P", "Ga", "P", "Ga", "P", "Ga", "P", "Ga", "P", "Ga", "P", "Ga", "P", "Ga", "P", "Ga", "P", "Ga", "P", "Ga", "P", "Ga", "P", "Ga", "P", "Ga", "P", "Ga", "P", "Ga", "P", "P", "P", "P", "Ga", "Ga", "Ga", "Ga", "Ga", "Ga", "P", "P", "Ga", "La", "Ga", "P", "La", "Ga", "La", "P", "P", "La", "Ga", "P", "La", "La", "P", "La", "P", "P", "La", "La", "La", "La", "La", "La", "La", "La", "La", "La", "La", "La"], "cartesian_positions_angstrom": [[-2.991, 6.653, -15.781], [-1.842, 2.485, -16.322], [2.706, 6.108, -14.116], [-4.265, 8.23, -14.071], [-5.776, 6.095, -13.49], [-0.079, 6.28, -13.216], [-2.808, 5.858, -12.511], [0.934, 3.2, -11.988], [2.539, 5.609, -11.233], [0.606, 7.629, -10.729], [-2.678, 9.762, -11.168], [-2.163, 6.965, -9.78], [-0.853, 4.836, -9.959], [-5.919, 6.938, -9.675], [-3.962, 5.315, -9.68], [-0.491, 0.803, -9.128], [-1.732, 2.566, -7.668], [-1.975, 8.209, -7.736], [-5.799, 8.275, -7.74], [-3.775, 3.957, -7.729], [-3.894, 9.676, -7.783], [-0.036, 4.2, -7.741], [-3.859, 5.419, -5.805], [-1.97, 6.83, -5.805], [-7.69, 5.451, -5.757], [-5.773, 6.84, -5.821], [-0.033, 5.476, -5.78], [-1.928, 1.328, -5.702], [-1.927, 8.175, -3.854], [-3.854, 4.088, -3.854], [-5.781, 8.175, -3.854], [-3.854, 9.538, -3.854], [-1.927, 2.725, -3.854], [0.0, 4.088, -3.854], [-3.854, 5.45, -1.927], [-1.927, 6.812, -1.927], [-7.708, 5.45, -1.927], [-5.781, 6.812, -1.927], [0.0, 5.45, -1.927], [-1.927, 1.362, -1.927], [-1.927, 8.175, 0.0], [-3.854, 4.088, 0.0], [-5.781, 8.175, 0.0], [-3.854, 9.538, 0.0], [-1.927, 2.725, 0.0], [0.0, 4.088, 0.0], [-3.854, 5.45, 1.927], [-1.927, 6.812, 1.927], [-7.708, 5.45, 1.927], [-5.781, 6.812, 1.927], [0.0, 5.45, 1.927], [-1.927, 1.362, 1.927], [-1.927, 8.175, 3.854], [-3.854, 4.088, 3.854], [-5.781, 8.175, 3.854], [-3.854, 9.538, 3.854], [-1.927, 2.725, 3.854], [0.0, 4.088, 3.854], [-3.877, 5.501, 5.76], [-1.946, 6.828, 5.735], [-7.75, 5.401, 5.808], [-5.844, 6.798, 5.756], [-0.025, 5.458, 5.774], [-1.946, 1.371, 5.826], [-3.882, 4.168, 7.686], [-3.872, 9.446, 7.727], [-0.084, 4.19, 7.779], [-1.984, 2.766, 7.768], [-5.855, 8.163, 7.655], [-1.836, 8.099, 7.734], [-0.743, 6.403, 9.254], [-4.141, 10.952, 9.546], [-4.253, 5.038, 9.842], [-6.023, 6.813, 9.606], [1.662, 6.975, 9.812], [-1.988, 8.474, 11.172], [0.64, 3.996, 10.704], [-2.112, 5.518, 11.208], [-4.095, 9.583, 11.489], [-5.621, 6.063, 12.375], [-1.723, 7.175, 13.329], [1.191, 8.026, 12.736], [-3.21, 5.25, 13.634], [0.309, 2.789, 13.466], [-5.041, 9.817, 14.179], [-4.281, 5.738, 15.697], [1.492, 6.776, 15.685], [-1.619, 8.513, 16.419], [-0.894, 5.001, 15.297], [-4.482, 8.087, 16.332], [-7.15, 6.909, 16.232], [-2.963, 10.181, 18.676], [-1.074, 6.114, 18.326], [-4.063, 6.338, 18.688], [-5.995, 10.202, 18.11], [1.769, 8.638, 18.132], [-7.376, 6.804, 20.645], [-1.146, 4.916, 21.18], [-1.064, 8.565, 20.211], [1.129, 7.354, 22.09], [-3.171, 6.773, 22.716], [-4.719, 9.18, 21.381], [-1.454, 10.082, 23.57], [-7.3, 8.079, 24.225], [0.001, 6.389, 25.158]]}}, {"contact_face": "(100)", "contact_strains_percent": [3.1, -2.8], "area_angstrom2": 84.0, "formula": "Ga53La36P55", "electron_barrier_eV": 0.99, "hole_barrier_eV": 1.25, "interface_energy_J_per_m2": -3.28, "depth_of_the_deepest_atom_whose_bonding_differs_from_the_bulks_angstrom": 3.5, "k_mesh": [6, 2, 1], "largest_force_eV_per_angstrom": 0.035, "relaxation_settled": true, "thickest_mixed_layer_angstrom": 8.7, "contact_atoms": 36, "contact_atoms_over_3.6_angstrom_from_the_semiconductors": 0, "structure_from_the_learned_potential": {"lattice_angstrom": [[0.0, 5.45, 0.0], [-15.415, 0.0, 0.0], [4.2, -2.834, 40.386]], "species": ["P", "P", "P", "P", "La", "La", "La", "La", "La", "La", "P", "P", "Ga", "Ga", "Ga", "Ga", "La", "P", "La", "Ga", "La", "La", "P", "La", "La", "P", "Ga", "P", "P", "Ga", "P", "Ga", "Ga", "Ga", "Ga", "Ga", "Ga", "Ga", "P", "P", "P", "P", "Ga", "P", "Ga", "P", "Ga", "P", "Ga", "P", "Ga", "P", "Ga", "P", "Ga", "P", "Ga", "P", "Ga", "P", "Ga", "P", "Ga", "P", "Ga", "P", "Ga", "P", "Ga", "P", "Ga", "P", "Ga", "P", "Ga", "P", "Ga", "P", "Ga", "P", "Ga", "P", "Ga", "P", "Ga", "P", "Ga", "P", "Ga", "P", "Ga", "P", "Ga", "P", "Ga", "P", "Ga", "P", "P", "P", "Ga", "P", "Ga", "Ga", "Ga", "P", "Ga", "P", "La", "La", "Ga", "Ga", "P", "La", "Ga", "La", "La", "P", "P", "P", "Ga", "Ga", "La", "La", "La", "La", "La", "La", "La", "Ga", "P", "La", "La", "La", "La", "La", "La", "P", "La", "La", "La", "La", "La", "La"], "cartesian_positions_angstrom": [[-6.892, 2.061, -18.236], [-4.068, 4.881, -18.55], [-12.542, 2.042, -18.618], [-9.453, 4.778, -17.493], [-6.542, 4.723, -16.851], [-12.248, 4.709, -16.949], [-8.987, 2.026, -15.916], [-2.014, 4.619, -16.348], [-4.586, 1.858, -16.017], [-14.701, 1.887, -15.739], [-14.702, 4.611, -15.182], [-1.948, 1.892, -14.549], [-6.634, 3.234, -14.165], [-11.664, 2.175, -14.338], [-4.426, 4.561, -14.136], [-6.65, 0.59, -13.993], [-9.414, 4.878, -13.875], [-8.327, 2.158, -12.897], [-12.567, 4.913, -13.224], [-13.934, 2.15, -12.852], [-1.003, 4.438, -12.742], [-4.014, 1.714, -12.342], [-3.85, 4.408, -11.679], [-6.808, 4.145, -10.96], [-10.781, 2.336, -11.029], [-9.836, 5.079, -10.932], [-13.943, 3.545, -10.816], [-1.872, 1.434, -9.912], [-5.975, 1.464, -9.789], [-12.039, 4.986, -9.816], [-13.515, 1.471, -9.559], [0.033, 5.375, -9.657], [-3.831, 5.596, -9.54], [-8.412, 0.807, -9.186], [-1.865, 2.692, -7.84], [-5.81, 2.775, -7.77], [-9.509, 2.657, -7.732], [-13.487, 2.703, -7.548], [-7.759, 4.253, -7.801], [-3.837, 4.083, -7.759], [-11.521, 3.995, -7.722], [-15.396, 4.103, -7.658], [-11.518, -0.019, -5.784], [-13.482, 1.293, -5.718], [-7.686, 0.025, -5.756], [-9.612, 1.374, -5.764], [-3.848, 0.006, -5.793], [-5.782, 1.405, -5.826], [-0.04, 0.004, -5.749], [-1.94, 1.392, -5.836], [-9.634, 2.725, -3.854], [-11.561, 4.088, -3.854], [-5.781, 2.725, -3.854], [-7.708, 4.088, -3.854], [-1.927, 2.725, -3.854], [-3.854, 4.088, -3.854], [-13.488, 2.725, -3.854], [0.0, 4.088, -3.854], [-7.708, 0.0, -1.927], [-9.634, 1.362, -1.927], [-3.854, 0.0, -1.927], [-5.781, 1.362, -1.927], [0.0, 0.0, -1.927], [-1.927, 1.362, -1.927], [-11.561, 0.0, -1.927], [-13.488, 1.362, -1.927], [-5.781, 2.725, 0.0], [-7.708, 4.088, 0.0], [-1.927, 2.725, 0.0], [-3.854, 4.088, 0.0], [-13.488, 2.725, 0.0], [0.0, 4.088, 0.0], [-9.634, 2.725, 0.0], [-11.561, 4.088, 0.0], [-3.854, 0.0, 1.927], [-5.781, 1.362, 1.927], [0.0, 0.0, 1.927], [-1.927, 1.362, 1.927], [-11.561, 0.0, 1.927], [-13.488, 1.362, 1.927], [-7.708, 0.0, 1.927], [-9.634, 1.362, 1.927], [-1.927, 2.725, 3.854], [-3.854, 4.088, 3.854], [-13.488, 2.725, 3.854], [0.0, 4.088, 3.854], [-9.634, 2.725, 3.854], [-11.561, 4.088, 3.854], [-5.781, 2.725, 3.854], [-7.708, 4.088, 3.854], [0.013, -0.012, 5.813], [-1.919, 1.359, 5.738], [-11.521, 0.05, 5.745], [-13.474, 1.38, 5.818], [-7.776, -0.122, 5.891], [-9.606, 1.408, 5.828], [-3.864, 0.045, 5.694], [-5.856, 1.292, 5.721], [-11.518, 4.326, 7.756], [-3.917, 4.068, 7.577], [-13.389, 2.816, 7.672], [-15.382, 4.13, 7.823], [-5.728, 2.588, 7.632], [-1.855, 2.721, 7.654], [-9.81, 2.688, 7.854], [-7.728, 4.017, 8.091], [-4.549, 0.441, 8.985], [-2.274, 1.19, 9.391], [-7.605, 1.362, 9.852], [-13.382, 4.714, 10.222], [-10.731, 0.878, 9.524], [-1.216, 4.689, 10.064], [-12.955, 1.969, 9.935], [-4.11, 3.082, 10.46], [-5.131, 0.268, 11.435], [-0.49, 2.137, 11.488], [-9.388, 4.336, 11.614], [-6.443, 3.8, 12.324], [-12.046, 4.725, 12.801], [-9.098, 1.548, 12.779], [-1.24, 4.815, 12.81], [-3.214, 1.079, 12.904], [-11.993, 2.017, 12.947], [-6.477, 0.943, 13.855], [-3.9, 3.862, 14.102], [-14.301, 4.757, 14.612], [-1.264, 1.801, 15.195], [-7.934, 3.261, 15.133], [-10.462, 5.545, 15.237], [-13.489, 2.068, 15.9], [-5.535, 4.742, 16.326], [-10.856, 2.943, 17.364], [-7.78, 5.155, 18.081], [-0.142, 2.074, 18.396], [-13.583, 4.888, 17.686], [-4.961, 2.046, 17.384], [-2.858, 4.68, 17.868], [-10.698, 5.718, 18.404], [-11.124, 4.506, 20.996], [-8.683, 1.977, 20.136], [-0.031, 4.769, 20.919], [-12.735, 1.842, 20.175], [-5.497, 4.747, 21.207], [-2.879, 2.009, 20.5]]}, "structure_relaxed_in_r2scan": {"lattice_angstrom": [[0.0, 5.45, 0.0], [-15.415, 0.0, 0.0], [4.096, -2.815, 40.667]], "species": ["P", "P", "P", "P", "La", "La", "La", "La", "La", "La", "P", "P", "Ga", "Ga", "Ga", "Ga", "La", "P", "La", "Ga", "La", "La", "P", "La", "La", "P", "Ga", "P", "P", "Ga", "P", "Ga", "Ga", "Ga", "Ga", "Ga", "Ga", "Ga", "P", "P", "P", "P", "Ga", "P", "Ga", "P", "Ga", "P", "Ga", "P", "Ga", "P", "Ga", "P", "Ga", "P", "Ga", "P", "Ga", "P", "Ga", "P", "Ga", "P", "Ga", "P", "Ga", "P", "Ga", "P", "Ga", "P", "Ga", "P", "Ga", "P", "Ga", "P", "Ga", "P", "Ga", "P", "Ga", "P", "Ga", "P", "Ga", "P", "Ga", "P", "Ga", "P", "Ga", "P", "Ga", "P", "Ga", "P", "P", "P", "Ga", "P", "Ga", "Ga", "Ga", "P", "Ga", "P", "La", "La", "Ga", "Ga", "P", "La", "Ga", "La", "La", "P", "P", "P", "Ga", "Ga", "La", "La", "La", "La", "La", "La", "La", "Ga", "P", "La", "La", "La", "La", "La", "La", "P", "La", "La", "La", "La", "La", "La"], "cartesian_positions_angstrom": [[-6.908, 2.058, -18.37], [-4.072, 4.817, -18.553], [-12.53, 2.056, -18.819], [-9.512, 4.8, -17.572], [-6.632, 4.762, -17.083], [-12.342, 4.76, -17.061], [-9.049, 2.073, -15.985], [-2.105, 4.684, -16.247], [-4.566, 1.964, -16.046], [-14.882, 1.994, -15.889], [-14.745, 4.712, -15.259], [-1.957, 1.963, -14.493], [-6.656, 3.327, -14.292], [-11.802, 2.134, -14.516], [-4.472, 4.654, -14.23], [-6.669, 0.625, -14.203], [-9.436, 4.916, -13.892], [-8.309, 2.2, -12.979], [-12.708, 4.835, -13.327], [-14.04, 2.01, -12.893], [-1.042, 4.814, -12.791], [-4.063, 1.818, -12.371], [-3.884, 4.5, -11.678], [-6.808, 4.175, -11.034], [-10.74, 2.313, -11.274], [-9.814, 5.072, -10.923], [-13.941, 3.484, -10.872], [-1.888, 1.423, -9.906], [-5.992, 1.511, -9.782], [-12.014, 4.965, -9.828], [-13.509, 1.453, -9.58], [0.054, 5.353, -9.674], [-3.847, 5.599, -9.546], [-8.424, 0.776, -9.19], [-1.873, 2.689, -7.863], [-5.821, 2.789, -7.774], [-9.511, 2.65, -7.774], [-13.474, 2.673, -7.576], [-7.767, 4.254, -7.788], [-3.845, 4.088, -7.752], [-11.523, 3.992, -7.722], [-15.388, 4.083, -7.668], [-11.523, -0.028, -5.801], [-13.487, 1.292, -5.716], [-7.703, 0.024, -5.76], [-9.627, 1.38, -5.771], [-3.852, 0.006, -5.801], [-5.789, 1.405, -5.821], [-0.042, -0.005, -5.768], [-1.94, 1.393, -5.838], [-9.634, 2.725, -3.854], [-11.561, 4.088, -3.854], [-5.781, 2.725, -3.854], [-7.708, 4.088, -3.854], [-1.927, 2.725, -3.854], [-3.854, 4.088, -3.854], [-13.488, 2.725, -3.854], [0.0, 4.088, -3.854], [-7.708, 0.0, -1.927], [-9.634, 1.362, -1.927], [-3.854, 0.0, -1.927], [-5.781, 1.362, -1.927], [0.0, 0.0, -1.927], [-1.927, 1.362, -1.927], [-11.561, 0.0, -1.927], [-13.488, 1.362, -1.927], [-5.781, 2.725, 0.0], [-7.708, 4.088, 0.0], [-1.927, 2.725, 0.0], [-3.854, 4.088, 0.0], [-13.488, 2.725, 0.0], [0.0, 4.088, 0.0], [-9.634, 2.725, 0.0], [-11.561, 4.088, 0.0], [-3.854, 0.0, 1.927], [-5.781, 1.362, 1.927], [0.0, 0.0, 1.927], [-1.927, 1.362, 1.927], [-11.561, 0.0, 1.927], [-13.488, 1.362, 1.927], [-7.708, 0.0, 1.927], [-9.634, 1.362, 1.927], [-1.927, 2.725, 3.854], [-3.854, 4.088, 3.854], [-13.488, 2.725, 3.854], [0.0, 4.088, 3.854], [-9.634, 2.725, 3.854], [-11.561, 4.088, 3.854], [-5.781, 2.725, 3.854], [-7.708, 4.088, 3.854], [0.024, -0.021, 5.826], [-1.916, 1.349, 5.747], [-11.515, 0.053, 5.751], [-13.466, 1.388, 5.818], [-7.754, -0.11, 5.885], [-9.601, 1.411, 5.811], [-3.863, 0.027, 5.721], [-5.835, 1.307, 5.735], [-11.491, 4.351, 7.772], [-3.898, 4.069, 7.622], [-13.369, 2.815, 7.694], [-15.395, 4.118, 7.82], [-5.736, 2.613, 7.664], [-1.846, 2.692, 7.674], [-9.759, 2.719, 7.835], [-7.707, 4.056, 8.03], [-4.547, 0.478, 9.013], [-2.267, 1.208, 9.461], [-7.564, 1.223, 9.875], [-13.429, 4.742, 10.191], [-10.66, 0.854, 9.466], [-1.171, 4.702, 10.136], [-12.828, 1.99, 9.946], [-4.074, 3.143, 10.542], [-5.157, 0.361, 11.476], [-0.433, 2.125, 11.522], [-9.45, 4.321, 11.689], [-6.483, 3.904, 12.287], [-12.174, 4.741, 12.78], [-9.181, 1.539, 12.82], [-1.344, 4.794, 12.93], [-3.234, 1.07, 12.927], [-12.005, 2.033, 13.036], [-6.563, 1.018, 13.893], [-4.056, 3.872, 14.182], [-14.337, 4.771, 14.698], [-1.418, 1.84, 15.243], [-7.987, 3.298, 15.184], [-10.572, 5.447, 15.306], [-13.578, 2.053, 16.036], [-5.65, 4.862, 16.39], [-10.963, 2.911, 17.521], [-7.818, 5.144, 18.243], [-0.17, 2.044, 18.637], [-13.691, 4.914, 17.914], [-5.116, 2.149, 17.399], [-2.87, 4.68, 17.893], [-10.757, 5.738, 18.563], [-11.204, 4.469, 21.111], [-8.575, 1.962, 20.266], [-0.111, 4.721, 21.134], [-12.715, 1.812, 20.565], [-5.594, 4.766, 21.367], [-3.041, 2.02, 20.525]]}}], "notes_on_the_results": {"notes": ["in cells 1 and 2 the two interfaces together are rich in the semiconductor's anions, as the search could choose among a face's endings and add atoms; a real contact with fewer to draw on could have another barrier", "in cells 1, 2 and 3 none of the contact's atoms is clear of the semiconductor's, so the Fermi level is the reacted layer's, which needn't be a metal", "in all of its cells the two crystals have mixed, so the interface isn't abrupt: the barrier there is that of the mixed layer found, and not of the contact's own crystal and face, and the interface energy includes the heat of that reaction, as far as this thin cell and short search let it go", "the search could add or remove atoms at the chemical potentials given, as if from a reservoir, and the interface energy includes what that gained; had the two crystals been their only source, with pure elements left over, the same cells would give −3.20 J/m², or less if those elements reacted in turn", "in cells 1 and 3 the thin contact has sheared, changed its structure or lost its order, as most atoms in its middle have left its crystal's sites, and the interface energy includes what that gained"]}, "run_times": ["structure search with the learned potential PET-MAD, 5 runs (69 to 144 atoms): 231 to 357 s each on 16 vCPUs (Intel Xeon).", "r²SCAN relaxation in our DFT code, 3 runs (105 to 144 atoms): 331 to 633 s each on 16 vCPUs (AMD EPYC).", "r²SCAN single point in our DFT code (136 atoms): 1,292 s on 16 vCPUs (AMD EPYC).", "r²SCAN single point in our DFT code, 2 runs (105 to 144 atoms): 109 to 194 s each on 16 vCPUs (AMD EPYC)."]}